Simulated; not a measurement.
{"formula": "Zr2GaTe", "space_group": "Cmcm", "property": "relaxed structure and formation energy", "method": {"name": "r²SCAN+rVV10", "program": "dft", "known_error": "On layered crystals in our tests, it missed measured formation enthalpies by 0.08 eV per atom and volumes by 1.9% on average. Its competing phases and elements may have used any of our builds. Put on one zero, their energies agreed within 0.13 meV per atom in nine of ten, but about one magnetic run in fifty ended in another state."}, "notes": ["A learned potential took the relaxation's first steps, and DFT finished it. No distortion of lower symmetry was looked for, except any that an order of spins or orbitals brings, so the crystal may be unstable against one.", "The values with spin–orbit coupling rest on a further run, with no atom moved. All the others leave it out.", "The hull is built from a list of measured and predicted phases of these elements, in the same method. Most of those were relaxed by a learned potential and then loosely by DFT, which in a few left the potential's cell as it was.", "In our tests the cohesive energies of 22 transition metals missed by 0.4 eV per atom on average, and a compound carries its elements' errors in proportion.", "The states at the Fermi level are averaged over about 0.1 eV.", "A label such as Zr1 counts that element's sites, in the structure's order.", "Our list of phases has no other structure of this formula, so none was compared."], "values": {"formation_energy_eV_per_atom": -0.925, "energy_above_hull_meV_per_atom": 0, "cohesive_energy_eV_per_atom": 5.3, "band_gap_eV": 0.0, "states_at_fermi_level_per_eV_per_atom": 0.36, "unenhanced_sommerfeld_coefficient_mJ_per_K2_per_mol_of_atoms": 0.84, "density_g_per_cm3": 7.12, "volume_Å3_per_atom": 22.15, "magnetic_order": "none", "formation_energy_with_spin_orbit_eV_per_atom": -0.922, "band_gap_with_spin_orbit_eV": 0.0, "states_at_fermi_level_with_spin_orbit_per_eV_per_atom": 0.36, "dimensions_of_bonding": 2, "is_polar": false, "nearest_neighbours_Å": {"Ga–Ga": 2.48, "Zr–Ga": 2.74, "Zr–Te": 2.93}, "neighbours": {"Zr1": "6 Ga (4 at 2.81 and 2 at 3.02 Å), 1 Te at 3.08 Å and 6 Zr (4 at 3.34 and 2 at 3.67 Å)", "Zr2": "1 Ga at 2.74 Å, 5 Te (4 at 2.93 and 1 at 3.96 Å) and 4 Zr at 3.34 Å [4 more Zr at 3.81 to 3.83 Å]", "Ga": "2 Ga at 2.48 Å (101° apart) and 7 Zr (1 at 2.74, 4 at 2.81 and 2 at 3.02 Å)", "Te": "6 Zr (4 at 2.93, 1 at 3.08 and 1 at 3.96 Å)"}, "lowest_mixture_of_other_formulas": [{"formula": "ZrGa", "space_group": "I4_1/amd", "share_of_atoms": 0.5, "formation_energy_eV_per_atom": -0.739, "structure_is_from": "the Materials Project"}, {"formula": "ZrTe", "space_group": "P-6m2", "share_of_atoms": 0.5, "formation_energy_eV_per_atom": -1.074, "structure_is_from": "the Materials Project"}], "energy_above_that_mixture_meV_per_atom": -18}, "structure": {"cell": {"a": 3.808, "b": 24.277, "c": 3.834}, "sites": [["Zr", "4c", 0, 0.0645, 0.25], ["Zr", "4c", 0, 0.3548, 0.25], ["Ga", "4c", 0, 0.4677, 0.25], ["Te", "4c", 0, 0.1915, 0.25]], "relaxed_in": "r²SCAN+rVV10", "before_relaxation": {"source": "a guess, made by putting other elements into another crystal's structure, and relaxing or resizing it with learned potentials", "space_group": "Cmcm", "cell": {"a": 3.833, "b": 24.435, "c": 3.877}, "sites": [["Zr", "4c", 0, 0.0628, 0.25], ["Zr", "4c", 0, 0.3556, 0.25], ["Ga", "4c", 0, 0.4676, 0.25], ["Te", "4c", 0, 0.1887, 0.25]]}}, "notes_on_the_results": {"notes": ["Through its 1 Te, Zr1 shares corners with 5 Zr (Zr–Te–Zr 67 to 180°). Through its 5 Te, Zr2 shares edges with 8 Zr, and corners with 9 Zr (Zr–Te–Zr 67 to 180°). That count leaves out Ga.", "The strongest bonds, judged by their lengths, form layers, and the shortest contact between those is Te–Te at 3.92 Å.", "The formation energy is relative to ω-Zr (lower in r²SCAN+rVV10 than its usual form), α-Ga and trigonal Te.", "The relaxed crystal is itself among the listed phases, one built by analogy with a form of Sc₂GaTe.", "No lower state came from starting with parallel spins."]}, "run_times": {"relaxation_and_ground_state": ["The learned potential PET-MAD, first guess at the structure, which DFT may not use (8 atoms): 14 s on 4 vCPUs (AMD EPYC).", "r²SCAN+rVV10 single point, 2 runs (8 atoms): 15 s (60 k-points, spin-polarised) and 17 s (243 k-points, light settings) on 4 vCPUs (AMD EPYC).", "r²SCAN+rVV10 single point, 2 runs (8 atoms, 243 k-points, spin-polarised, light settings): 8 s each on 16 vCPUs (AMD EPYC).", "r²SCAN+rVV10 relaxation, 2 runs (8 atoms): 16 s (200 k-points, 8 steps) and 21 s (640 k-points, 6 steps) on 16 vCPUs (AMD EPYC).", "r²SCAN+rVV10 single point with band energies (8 atoms, 240 k-points, bands at 280 k-points): 16 s on 16 vCPUs (AMD EPYC).", "r²SCAN+rVV10 single point with density of states (8 atoms, 160 k-points, 1,280-point k-mesh for the density of states): 10 s on 16 vCPUs (AMD EPYC).", "r²SCAN+rVV10+SOC single point with density of states (8 atoms, 160 k-points, 1,280-point k-mesh for the density of states): 44 s on 16 vCPUs (AMD EPYC).", "Together these used 36 vCPU-minutes."]}}